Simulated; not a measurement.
{"formula": "Pr2NCl3", "space_group": "Ibam", "property": "lattice thermal conductivity", "of": {"temperature_K": 300}, "method": {"name": "harmonic phonons by finite displacements in r²SCAN", "program": "Our DFT code for the forces and phonopy 4.13 for the interpolation, with our own scripts for the force constants and sums", "known_error": "In our tests of r²SCAN, 11 of 136 crystals with a measured structure had an imaginary mode, and in 7 crystals whose lowest mode was at 20i to 73i cm⁻¹, VASP's lay within 9 cm⁻¹ of it."}, "notes": ["Wavevectors q are in the reciprocal axes of the conventional cell. After ≡ comes the shortest equivalent one.", "Our tests of these vibrations against measurement had no crystal with a partly filled 4f shell in the core.", "The remaining notes are on the crystal's structure and ground state.", "Pr is calculated as trivalent, with its 4f electrons held in the core, so their moment and levels are left out. Its PAW file is pslibrary's, regenerated with an added f projector that was set by agreement with VASP.", "The gap in r²SCAN is usually too narrow, but the 4f levels that are left out, above all Pr's and Tb's, can really lie inside a wide gap, and make the real one narrower still."], "caution": "Some of these results are doubtful; see the notes after them.", "values": {"conductivity_W_per_m_K": null}, "structure": {"cell": {"a": 6.882, "b": 13.656, "c": 6.196}, "sites": [["Pr", "8j", 0.1769, 0.0933, 0], ["N", "4a", 0, 0, 0.25], ["Cl", "4b", 0.5, 0, 0.25], ["Cl", "8j", 0.1805, 0.7987, 0]], "relaxed_in": "r²SCAN", "starting_structure": "a calculated one from the Materials Project"}, "ground_state": {"method": "r²SCAN", "program": "our DFT code", "energy_above_hull_meV_per_atom": 0, "magnetic_order_without_4f_moments": "none"}, "notes_on_the_results": {"notes": ["No conductivity was calculated, since the Boltzmann equation needs every phonon to be real.", "There are imaginary modes at 3 of the 5 wavevectors that were calculated. The lowest calculated mode is 36i cm⁻¹ at the zone-boundary point q = (0, 0, 1) ≡ (0, 1, 0). It has 95% of its kinetic energy on Cl, and moves the atoms mostly along c. Cl moves furthest. So the crystal would distort at 0 K, unless zero-point motion prevents it. Heat can make such a structure stable, which harmonic phonons can't show."]}, "run_times": {"this_property": ["Our DFT code, r²SCAN single point, 13 runs (12 atoms, 4×4×4 k-mesh): 15 to 30 s each on 4 vCPUs (AMD EPYC), summing to 5.4 min.", "Our DFT code, r²SCAN single point, 35 runs (24 atoms, 32 k-points): 14 to 22 s each on 16 vCPUs (AMD EPYC), summing to 10 min.", "Our DFT code, r²SCAN DFPT permittivity and Born charges with their ground state (12 atoms, 32 k-points, 64-point k-mesh for the field's response in a reduced basis, 240-point k-mesh for the sum of the electric susceptibility): 88 s on 16 vCPUs (AMD EPYC).", "phonopy, phonon spectrum and thermal properties from given force constants (12 atoms): 12 s on 4 vCPUs (Intel Xeon).", "phonopy, phonon density of states from given force constants (12 atoms): 6 s on 4 vCPUs (Intel Xeon).", "Together these used 3.5 vCPU-hours."]}}